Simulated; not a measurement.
{"material": "amorphous SiO₂/largely crystalline HfO₂ with an oxide layer of 75% Lu and 25% Ge", "family": "dipole layers between amorphous silica and largely crystalline hafnia", "design": {"dopant": "Ge", "codopant": "Lu", "share": 75}, "added_cations_1e14_per_cm2": {"Ge": 1.81, "Lu": 5.44}, "method": "Learned potentials made this structure. NEP89 quenched the two films, and PET-MAD relaxed them, and then, with every mass set to 25 u, melted the middle of the stack at 5000 K, held it at 3200 K for 4.5 ps, cooled it to 1400 K in 9 ps and then to 100 K, and relaxed it. r²SCAN at 500 eV (PAW, Γ point, dipole correction) then relaxed it for up to 12 steps, towards 0.12 eV/Å. Atoms tagged 0 stayed where the potentials put them, and those tagged 2 moved as one body. The undoped stacks' and crystalline oxides' values were calculated beforehand in the DFT code, with the same PAW files. A threshold shift is the vacuum step of a blank, which is the same stack with a layer of HfO₂, less this stack's.", "check_against_measurements": "This method missed its check: for six elements, differences between mean shifts were 0.32 V off, where 0.25 was allowed and predicting no change gives 0.44. That supports a large change's direction, and not its size. The other quantities are unchecked. No measured shift was compared for Ge. No measured shift was compared for Lu.", "limits": "There is no silicon channel, gate metal or fixed charge, and the layer was put at the interface by hand. The potentials have no explicit long-range electrostatics. PET-MAD's energies favour large dipoles more than r²SCAN's do, so it probably exaggerates differences between layers. The slab's free faces can set its gap. The melt's height is fixed by an assumed volume for each oxide, which the added thickness mostly repeats.", "note": "This is one small glass. Its step scatters from glass to glass by 0.6 to 1.2 V, depending on the layer, so only the mean of many is a prediction. A state's shares are as the DFT code divides it among the atoms, and another division would give other shares.", "zero_of_the_shifts": "The blank only adds HfO₂ to HfO₂, which should shift nothing, yet its vacuum step lies 0.26 ± 0.05 V from that of the stack with no layer, for an unknown cause. So the zero of these shifts is unsure by about that much, and those from the blank were mostly more negative than the measured ones. This layer's mean shift is negative from the blank and positive from the stack with no layer, so the calculation doesn't show which way it moves a threshold.", "threshold_shift_of_all_cells_V": {"mean": -0.256, "standard_error": 0.082, "cells": 127, "mean_from_the_stack_with_no_layer": 0.015}, "r2SCAN": {"vacuum_step_hafnia_less_silica_eV": -2.305, "slab_gap_eV": 3.414, "highest_filled_state_shares": {"Si": 0.03, "O": 0.94, "Hf": 0.0, "Lu": 0.03, "Ge": 0.0}, "lowest_empty_state_shares": {"Si": 0.0, "O": 0.39, "Hf": 0.61, "Lu": 0.0, "Ge": 0.0}, "threshold_shift_V": 0.527, "largest_force_left_eV_per_angstrom": 0.111, "dopants": {"Ge": {"effective_coordination_number": 3.94, "oxygen_bond_angstrom": 1.752, "share_of_its_oxygens_on_Si": 0.14, "share_of_its_oxygens_on_Hf": 0.43}, "Lu": {"effective_coordination_number": 5.34, "oxygen_bond_angstrom": 2.213, "share_of_its_oxygens_on_Si": 0.56, "share_of_its_oxygens_on_Hf": 0.44}}, "Si_O_Si_bridges": 39, "oxygens_on_one_Si": 18, "O_O_bonds": 0}, "structure_from_the_learned_potentials": {"cell_angstrom": [10.5, 10.5, 29.0], "elements": "Si O O Si O O O O O O O O O O Si O O O O Si O Si O Si O O O Si O O Si O Si Si O O O O O Si O O Si Si Si Si Si O O O O O O Si Si O O O Si Si Si Si O O O O O O Si Si O O O O O Hf O O Hf Hf O O O Hf Hf O Hf O Hf O O Hf O O O O O O O O O O Hf Hf O Hf O Hf Hf Hf O O Hf O O O O O O O O Hf O O O O O O Hf O O Hf O Hf Hf O Hf O Hf Hf Hf O O O Lu O Lu Lu Ge Ge O O O Lu Lu O O O O O O O O O Lu", "tags": "011000001100101101111111010100100110011011101011111001101100001100000110122221121212221222111222221221211121111121112211121121211222111122212122111111111111111111111", "positions_angstrom": [[5.218, 5.362, 7.889], [3.378, 5.223, 12.894], [7.865, 4.344, 9.628], [4.324, 3.213, 6.0], [1.137, 1.319, 5.816], [6.629, 0.207, 6.019], [0.399, 10.289, 7.97], [4.559, 6.758, 7.33], [1.972, 2.735, 10.354], [2.417, 10.106, 14.108], [2.836, 3.386, 5.358], [2.194, 7.564, 6.546], [0.689, 8.34, 10.027], [7.838, 1.337, 8.136], [0.919, 2.766, 9.17], [9.572, 6.333, 9.955], [4.456, 1.588, 6.129], [8.995, 9.624, 9.29], [5.763, 0.54, 11.99], [10.23, 3.458, 14.743], [5.429, 5.307, 9.468], [4.446, 9.86, 9.323], [9.309, 7.462, 18.777], [6.388, 4.375, 10.431], [0.028, 6.51, 5.398], [8.955, 9.311, 14.018], [10.154, 7.907, 7.551], [0.091, 7.114, 10.948], [5.563, 3.87, 5.124], [4.366, 4.037, 7.423], [4.757, 1.651, 11.173], [4.326, 9.26, 6.178], [7.028, 4.199, 5.826], [9.279, 4.996, 9.062], [9.715, 7.661, 12.17], [3.38, 8.829, 8.542], [7.637, 2.713, 6.034], [5.735, 9.239, 10.12], [3.891, 0.586, 10.255], [1.472, 2.885, 6.095], [3.96, 7.459, 11.923], [7.335, 8.863, 12.034], [6.758, 10.034, 11.114], [0.607, 7.782, 6.228], [2.707, 6.668, 12.511], [0.201, 0.11, 6.349], [8.442, 8.168, 13.013], [3.719, 3.507, 16.324], [8.904, 2.595, 14.137], [6.407, 5.042, 11.872], [7.531, 0.853, 15.916], [1.792, 2.91, 7.686], [9.182, 0.542, 6.038], [5.225, 5.938, 16.861], [8.783, 0.768, 9.34], [9.522, 5.233, 7.447], [5.624, 2.858, 10.514], [10.146, 1.663, 9.417], [10.381, 8.952, 8.783], [7.81, 1.194, 6.534], [5.103, 0.162, 6.571], [3.623, 8.076, 7.117], [0.064, 4.113, 9.408], [7.789, 0.703, 10.636], [5.194, 0.178, 8.178], [0.514, 9.245, 5.514], [6.644, 5.122, 7.121], [0.252, 3.848, 5.622], [9.777, 5.136, 5.86], [2.971, 8.626, 14.641], [3.832, 2.036, 12.445], [8.309, 4.967, 5.138], [1.997, 1.988, 17.958], [5.443, 8.473, 22.051], [5.444, 5.754, 21.867], [1.946, 7.008, 23.448], [1.946, 5.754, 21.867], [5.183, 4.688, 18.041], [8.868, 5.806, 19.779], [5.441, 1.753, 23.44], [7.97, 8.122, 16.483], [3.691, 0.46, 23.805], [7.05, 1.77, 19.86], [7.192, 9.59, 22.337], [0.194, 4.345, 22.354], [1.94, 3.228, 22.058], [3.5, 8.484, 18.193], [7.19, 2.9, 23.874], [8.94, 1.753, 23.442], [8.943, 3.231, 22.061], [2.011, 10.012, 18.229], [3.533, 3.353, 18.385], [7.303, 3.764, 16.2], [7.192, 8.154, 23.87], [1.936, 0.504, 21.853], [8.947, 5.759, 21.873], [8.94, 0.506, 21.854], [1.945, 8.475, 22.05], [9.094, 4.636, 18.172], [0.191, 2.899, 23.876], [5.441, 0.502, 21.852], [2.723, 8.838, 16.243], [3.693, 4.343, 22.347], [2.003, 0.823, 19.764], [1.587, 7.495, 18.702], [5.525, 5.926, 19.788], [3.695, 8.156, 23.869], [2.076, 5.872, 19.77], [8.739, 9.81, 15.881], [0.139, 3.176, 18.08], [5.806, 2.228, 14.572], [8.944, 2.055, 18.116], [5.444, 7.006, 23.449], [3.899, 7.105, 19.719], [3.663, 9.846, 20.169], [8.753, 9.924, 18.199], [7.19, 0.458, 23.809], [3.696, 5.711, 23.822], [7.181, 9.807, 20.188], [0.126, 9.756, 16.472], [3.727, 4.585, 20.179], [3.694, 9.591, 22.333], [7.168, 4.565, 20.143], [1.858, 4.528, 18.305], [7.194, 5.711, 23.827], [3.939, 6.828, 17.077], [8.944, 8.477, 22.059], [0.163, 9.874, 20.126], [8.856, 0.821, 19.723], [5.444, 3.227, 22.055], [0.201, 5.712, 23.83], [1.94, 1.753, 23.441], [0.212, 5.023, 20.258], [5.415, 0.52, 19.664], [7.314, 8.43, 18.539], [5.389, 2.005, 17.804], [0.195, 9.593, 22.335], [0.188, 0.458, 23.81], [8.946, 7.01, 23.455], [0.18, 8.901, 18.358], [7.193, 4.345, 22.352], [3.773, 1.877, 19.825], [3.691, 2.9, 23.87], [0.198, 8.156, 23.869], [4.454, 0.258, 13.78], [6.456, 6.606, 17.786], [1.87, 0.492, 16.162], [7.999, 5.983, 15.665], [7.515, 2.408, 15.13], [4.854, 2.246, 16.092], [7.634, 6.98, 13.765], [2.193, 7.402, 13.906], [0.256, 2.628, 16.104], [5.461, 6.434, 13.13], [2.305, 3.503, 12.254], [7.132, 7.131, 20.105], [1.38, 6.319, 11.561], [3.978, 0.788, 15.79], [5.433, 9.388, 18.263], [0.238, 1.962, 19.823], [9.719, 4.931, 15.139], [5.748, 5.783, 15.353], [4.574, 8.665, 14.271], [0.848, 3.288, 13.624], [7.23, 3.289, 18.316]]}, "structure_after_r2SCAN": {"cell_angstrom": [10.5, 10.5, 29.0], "elements": "Si O O Si O O O O O O O O O O Si O O O O Si O Si O Si O O O Si O O Si O Si Si O O O O O Si O O Si Si Si Si Si O O O O O O Si Si O O O Si Si Si Si O O O O O O Si Si O O O O O Hf O O Hf Hf O O O Hf Hf O Hf O Hf O O Hf O O O O O O O O O O Hf Hf O Hf O Hf Hf Hf O O Hf O O O O O O O O Hf O O O O O O Hf O O Hf O Hf Hf O Hf O Hf Hf Hf O O O Lu O Lu Lu Ge Ge O O O Lu Lu O O O O O O O O O Lu", "tags": "011000001100101101111111010100100110011011101011111001101100001100000110122221121212221222111222221221211121111121112211121121211222111122212122111111111111111111111", "positions_angstrom": [[5.218, 5.362, 7.889], [3.372, 5.287, 12.932], [7.864, 4.34, 9.621], [4.324, 3.213, 6.0], [1.137, 1.319, 5.816], [6.629, 0.207, 6.019], [0.399, 10.289, 7.97], [4.559, 6.758, 7.33], [1.984, 2.708, 10.323], [2.348, 10.196, 14.058], [2.836, 3.386, 5.358], [2.194, 7.564, 6.546], [0.689, 8.335, 10.026], [7.838, 1.337, 8.136], [0.915, 2.756, 9.154], [9.567, 6.323, 9.946], [4.456, 1.588, 6.129], [8.995, 9.62, 9.291], [5.741, 0.578, 11.966], [10.196, 3.469, 14.67], [5.428, 5.32, 9.468], [4.438, 9.861, 9.315], [9.253, 7.582, 18.795], [6.387, 4.372, 10.411], [0.028, 6.51, 5.398], [8.935, 9.337, 13.974], [10.154, 7.907, 7.551], [0.086, 7.104, 10.929], [5.563, 3.87, 5.124], [4.366, 4.037, 7.423], [4.732, 1.678, 11.127], [4.326, 9.26, 6.178], [7.028, 4.199, 5.826], [9.281, 4.982, 9.055], [9.71, 7.653, 12.153], [3.38, 8.829, 8.542], [7.637, 2.713, 6.034], [5.726, 9.252, 10.118], [3.872, 0.586, 10.243], [1.472, 2.885, 6.095], [3.943, 7.47, 11.852], [7.32, 8.872, 12.009], [6.739, 10.058, 11.106], [0.607, 7.782, 6.228], [2.693, 6.71, 12.482], [0.201, 0.11, 6.349], [8.434, 8.179, 12.975], [3.689, 3.637, 16.266], [8.865, 2.63, 14.055], [6.394, 5.025, 11.861], [7.508, 0.901, 15.848], [1.792, 2.91, 7.686], [9.182, 0.542, 6.038], [5.15, 6.024, 16.814], [8.78, 0.767, 9.338], [9.522, 5.233, 7.447], [5.616, 2.864, 10.462], [10.142, 1.659, 9.411], [10.381, 8.952, 8.783], [7.81, 1.194, 6.534], [5.103, 0.162, 6.571], [3.623, 8.076, 7.117], [0.064, 4.104, 9.418], [7.789, 0.709, 10.637], [5.194, 0.178, 8.178], [0.514, 9.245, 5.514], [6.644, 5.122, 7.121], [0.252, 3.848, 5.622], [9.777, 5.136, 5.86], [2.912, 8.714, 14.577], [3.809, 2.101, 12.391], [8.309, 4.967, 5.138], [1.932, 2.094, 17.897], [5.374, 8.582, 21.989], [5.375, 5.863, 21.804], [1.878, 7.117, 23.386], [1.876, 5.864, 21.804], [5.139, 4.773, 17.993], [8.802, 5.896, 19.715], [5.372, 1.862, 23.378], [7.953, 8.142, 16.466], [3.622, 0.569, 23.742], [6.979, 1.86, 19.796], [7.123, 9.7, 22.275], [0.124, 4.455, 22.292], [1.872, 3.337, 21.996], [3.426, 8.565, 18.109], [7.121, 3.009, 23.812], [8.871, 1.862, 23.38], [8.874, 3.34, 21.999], [1.943, 10.112, 18.162], [3.459, 3.448, 18.317], [7.256, 3.806, 16.128], [7.123, 8.264, 23.808], [1.868, 0.613, 21.791], [8.878, 5.868, 21.811], [8.871, 0.615, 21.792], [1.876, 8.584, 21.988], [9.021, 4.764, 18.078], [0.122, 3.008, 23.814], [5.372, 0.611, 21.79], [2.668, 8.925, 16.179], [3.624, 4.452, 22.285], [1.94, 0.918, 19.698], [1.523, 7.595, 18.651], [5.456, 6.031, 19.727], [3.626, 8.265, 23.807], [2.009, 5.966, 19.703], [8.684, 9.832, 15.826], [0.072, 3.27, 18.003], [5.763, 2.28, 14.517], [8.881, 2.166, 18.072], [5.375, 7.116, 23.387], [3.828, 7.195, 19.653], [3.587, 9.948, 20.119], [8.688, 10.024, 18.131], [7.121, 0.567, 23.747], [3.627, 5.82, 23.759], [7.124, 9.903, 20.133], [0.068, 9.793, 16.406], [3.652, 4.677, 20.116], [3.625, 9.7, 22.271], [7.103, 4.661, 20.085], [1.787, 4.627, 18.244], [7.125, 5.821, 23.765], [3.842, 6.884, 17.022], [8.875, 8.586, 21.997], [0.1, 9.983, 20.07], [8.79, 0.918, 19.656], [5.374, 3.336, 21.993], [0.132, 5.821, 23.768], [1.871, 1.862, 23.379], [0.14, 5.107, 20.195], [5.346, 0.612, 19.597], [7.248, 8.517, 18.501], [5.331, 2.09, 17.738], [0.126, 9.702, 22.273], [0.119, 0.567, 23.748], [8.877, 7.119, 23.393], [0.118, 8.995, 18.307], [7.124, 4.454, 22.29], [3.716, 1.971, 19.754], [3.622, 3.01, 23.808], [0.129, 8.265, 23.807], [4.391, 0.364, 13.736], [6.335, 6.734, 17.771], [1.771, 0.592, 16.079], [7.98, 5.999, 15.631], [7.479, 2.448, 15.058], [4.801, 2.35, 16.032], [7.63, 6.995, 13.736], [2.143, 7.493, 13.831], [0.197, 2.639, 16.042], [5.445, 6.46, 13.074], [2.274, 3.595, 12.184], [7.064, 7.229, 20.066], [1.376, 6.297, 11.541], [3.885, 0.916, 15.739], [5.361, 9.483, 18.219], [0.183, 2.07, 19.754], [9.698, 4.942, 15.077], [5.723, 5.87, 15.328], [4.509, 8.758, 14.211], [0.844, 3.285, 13.585], [7.152, 3.383, 18.263]]}, "run_times": ["melt and quench of 2 cells with the learned potential PET-MAD, 64 runs (165 atoms): 2,014 to 6,081 s each on 4 vCPUs (AMD EPYC, Intel Xeon).", "r²SCAN relaxation, 128 runs (165 atoms): 111 to 1,196 s each on 16 vCPUs (AMD EPYC, Intel Xeon).", "HSE06 single point, 4 runs (165 atoms): 721 to 975 s each on 16 vCPUs (AMD EPYC, Intel Xeon)."]}